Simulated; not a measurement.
{"material": "amorphous SiO₂/largely crystalline HfO₂ with an oxide layer of 75% Tl and 25% Sc", "family": "dipole layers between amorphous silica and largely crystalline hafnia", "design": {"dopant": "Sc", "codopant": "Tl", "share": 75}, "added_cations_1e14_per_cm2": {"Sc": 1.81, "Tl": 5.44}, "method": "Learned potentials made this structure. NEP89 quenched the two films, and PET-MAD relaxed them, and then, with every mass set to 25 u, melted the middle of the stack at 5000 K, held it at 3200 K for 4.5 ps, cooled it to 1400 K in 9 ps and then to 100 K, and relaxed it. r²SCAN at 500 eV (PAW, Γ point, dipole correction) then relaxed it for up to 12 steps, towards 0.12 eV/Å. Atoms tagged 0 stayed where the potentials put them, and those tagged 2 moved as one body. The undoped stacks' and crystalline oxides' values were calculated beforehand in the DFT code, with the same PAW files. A threshold shift is the vacuum step of a blank, which is the same stack with a layer of HfO₂, less this stack's.", "check_against_measurements": "This method missed its check: for six elements, differences between mean shifts were 0.32 V off, where 0.25 was allowed and predicting no change gives 0.44. That supports a large change's direction, and not its size. The other quantities are unchecked. Measured with Sc alone, in other stacks: −0.05 V for a whole film of its oxide, with fixed charge taken out (Adachi et al., ECS Transactions 11(4), 157, 2007). No measured shift was compared for Tl.", "limits": "There is no silicon channel, gate metal or fixed charge, and the layer was put at the interface by hand. The potentials have no explicit long-range electrostatics. PET-MAD's energies favour large dipoles more than r²SCAN's do, so it probably exaggerates differences between layers. The slab's free faces can set its gap. The melt's height is fixed by an assumed volume for each oxide, which the added thickness mostly repeats.", "note": "This is one small glass. Its step scatters from glass to glass by 0.6 to 1.2 V, depending on the layer, so only the mean of many is a prediction. A state's shares are as the DFT code divides it among the atoms, and another division would give other shares.", "zero_of_the_shifts": "The blank only adds HfO₂ to HfO₂, which should shift nothing, yet its vacuum step lies 0.26 ± 0.05 V from that of the stack with no layer, for an unknown cause. So the zero of these shifts is unsure by about that much, and those from the blank were mostly more negative than the measured ones.", "threshold_shift_of_all_cells_V": {"mean": -1.043, "standard_error": 0.072, "cells": 125, "mean_from_the_stack_with_no_layer": -0.776}, "r2SCAN": {"vacuum_step_hafnia_less_silica_eV": -1.228, "slab_gap_eV": 3.307, "highest_filled_state_shares": {"O": 0.56, "Si": 0.02, "Hf": 0.01, "Tl": 0.4, "Sc": 0.0}, "lowest_empty_state_shares": {"O": 0.29, "Si": 0.02, "Hf": 0.02, "Tl": 0.67, "Sc": 0.01}, "threshold_shift_V": -0.633, "largest_force_left_eV_per_angstrom": 0.085, "dopants": {"Sc": {"effective_coordination_number": 4.43, "oxygen_bond_angstrom": 2.021, "share_of_its_oxygens_on_Si": 0.2, "share_of_its_oxygens_on_Hf": 0.8}, "Tl": {"effective_coordination_number": 3.29, "oxygen_bond_angstrom": 2.646, "share_of_its_oxygens_on_Si": 0.71, "share_of_its_oxygens_on_Hf": 0.41}}, "Si_O_Si_bridges": 44, "oxygens_on_one_Si": 8, "O_O_bonds": 0}, "structure_from_the_learned_potentials": {"cell_angstrom": [10.5, 10.5, 29.0], "elements": "O O O O Si O Si O O O O O Si O O Si Si Si O Si Si O O O Si O Si O O Si O O O Si O O O O O Si Si O O Si O O O O O Si Si O O O O O O Si Si O Si O O O Si Si O O Si O O Si O Hf Hf O O O O O O O O O O O O Hf O O Hf Hf O O O Hf Hf O O Hf O Hf Hf O Hf Hf Hf Hf O O Hf O Hf O O O O O O O O O O Hf O O O O Hf Hf Hf Hf O O O O Hf O Hf O O Hf O O O O O Tl Sc Sc Tl O Tl O Tl Tl O Tl", "tags": "01001111001000010100011011110001001000001110110010001011111100011010110121211222221112211222122211121112112111222212111121112122211212222221211111111111111111", "positions_angstrom": [[7.958, 3.794, 7.648], [6.316, 8.703, 10.016], [5.118, 6.359, 5.348], [9.864, 5.05, 6.098], [2.896, 9.716, 9.542], [0.75, 2.855, 9.74], [3.253, 4.811, 10.741], [5.676, 10.469, 11.824], [9.252, 0.925, 7.8], [0.346, 1.408, 5.667], [4.782, 2.354, 11.4], [6.62, 9.999, 7.662], [1.799, 3.466, 8.611], [5.679, 4.941, 7.437], [5.818, 0.955, 5.489], [0.046, 8.887, 14.245], [1.825, 1.175, 6.344], [6.899, 9.897, 10.964], [1.164, 7.209, 6.555], [4.845, 2.131, 6.04], [5.746, 4.946, 5.804], [6.5, 3.566, 9.74], [5.449, 1.565, 13.887], [1.703, 10.051, 6.35], [0.917, 1.347, 10.366], [4.855, 4.948, 11.126], [8.473, 7.735, 12.258], [7.374, 6.971, 13.118], [5.318, 7.782, 7.678], [0.31, 5.913, 7.129], [3.46, 8.271, 6.003], [2.542, 4.33, 12.088], [8.858, 8.914, 8.829], [5.643, 9.071, 8.611], [2.865, 8.807, 10.867], [2.117, 8.838, 8.429], [7.311, 4.863, 5.34], [4.976, 3.59, 5.288], [1.847, 2.175, 7.632], [2.095, 8.552, 6.83], [9.626, 7.575, 9.466], [1.859, 7.068, 12.572], [7.644, 0.477, 9.993], [9.296, 1.217, 6.17], [9.858, 7.902, 13.115], [3.144, 3.841, 9.406], [4.357, 10.012, 8.929], [9.771, 6.56, 8.155], [8.718, 7.036, 10.747], [6.4, 3.652, 8.121], [5.002, 7.804, 6.078], [8.697, 2.614, 5.594], [0.545, 7.751, 10.22], [8.28, 0.032, 5.621], [10.222, 0.329, 10.03], [0.918, 1.469, 11.951], [2.714, 6.256, 10.215], [8.949, 0.028, 9.104], [4.78, 1.159, 12.487], [0.694, 7.978, 15.461], [6.719, 10.214, 6.025], [3.318, 1.574, 5.766], [5.481, 2.404, 7.55], [3.3, 0.598, 12.762], [1.753, 0.839, 13.191], [8.514, 4.124, 6.152], [2.281, 0.668, 9.832], [6.064, 8.851, 5.4], [5.804, 3.616, 11.259], [7.989, 9.276, 11.963], [1.253, 4.799, 7.862], [1.95, 7.454, 11.031], [6.298, 2.434, 21.888], [8.876, 9.226, 19.65], [7.762, 2.432, 23.281], [10.21, 7.714, 20.062], [9.997, 6.162, 17.852], [1.045, 5.934, 21.891], [1.045, 9.439, 21.888], [1.048, 2.437, 21.898], [9.02, 9.447, 21.69], [3.809, 7.688, 23.647], [7.338, 9.815, 18.521], [6.546, 3.667, 16.196], [1.945, 9.013, 18.51], [6.615, 4.18, 23.71], [3.772, 9.448, 21.692], [0.867, 0.418, 18.366], [0.948, 3.967, 16.098], [3.807, 4.186, 23.658], [5.185, 7.682, 22.182], [7.767, 5.931, 23.28], [6.892, 3.587, 12.439], [1.37, 7.687, 23.7], [9.023, 2.435, 21.699], [5.179, 0.684, 22.18], [6.108, 4.05, 18.182], [7.102, 8.095, 16.448], [4.978, 0.634, 19.966], [10.429, 0.687, 22.183], [7.245, 2.068, 18.776], [6.075, 7.802, 18.226], [3.652, 9.491, 19.553], [6.62, 7.682, 23.706], [0.868, 7.68, 17.398], [5.948, 0.734, 18.0], [7.767, 9.436, 23.277], [3.697, 2.475, 19.619], [9.854, 0.631, 19.966], [2.298, 3.534, 18.881], [2.517, 5.934, 23.277], [6.294, 9.434, 21.891], [2.516, 2.436, 23.285], [9.055, 4.186, 23.654], [2.066, 6.172, 17.603], [1.363, 0.684, 23.709], [10.264, 4.274, 19.97], [6.903, 0.75, 16.177], [4.78, 9.49, 17.842], [7.887, 4.439, 19.07], [9.054, 0.684, 23.655], [7.679, 7.483, 19.465], [5.099, 3.927, 19.989], [9.038, 5.993, 19.613], [6.612, 0.684, 23.706], [2.437, 0.786, 19.564], [3.805, 0.687, 23.654], [1.366, 4.188, 23.712], [10.432, 7.687, 22.178], [8.994, 2.61, 19.508], [7.035, 2.362, 14.85], [10.431, 4.184, 22.186], [5.693, 5.936, 17.815], [9.022, 5.937, 21.694], [9.059, 7.688, 23.647], [3.774, 5.932, 21.694], [2.516, 9.439, 23.275], [3.772, 2.439, 21.699], [5.179, 4.181, 22.185], [8.946, 2.379, 14.766], [6.296, 5.93, 21.895], [0.966, 4.555, 17.933], [10.22, 2.339, 17.978], [4.737, 2.372, 17.847], [9.895, 9.362, 17.865], [4.915, 7.953, 19.968], [1.142, 9.891, 13.595], [3.412, 3.239, 15.401], [0.193, 2.178, 15.691], [8.236, 9.678, 16.464], [8.161, 5.851, 15.198], [1.618, 1.988, 14.291], [5.794, 8.598, 14.183], [1.269, 0.713, 16.571], [0.581, 5.02, 13.239], [8.896, 4.073, 11.023], [9.349, 9.755, 14.904], [3.8, 6.047, 13.551]]}, "structure_after_r2SCAN": {"cell_angstrom": [10.5, 10.5, 29.0], "elements": "O O O O Si O Si O O O O O Si O O Si Si Si O Si Si O O O Si O Si O O Si O O O Si O O O O O Si Si O O Si O O O O O Si Si O O O O O O Si Si O Si O O O Si Si O O Si O O Si O Hf Hf O O O O O O O O O O O O Hf O O Hf Hf O O O Hf Hf O O Hf O Hf Hf O Hf Hf Hf Hf O O Hf O Hf O O O O O O O O O O Hf O O O O Hf Hf Hf Hf O O O O Hf O Hf O O Hf O O O O O Tl Sc Sc Tl O Tl O Tl Tl O Tl", "tags": "01001111001000010100011011110001001000001110110010001011111100011010110121211222221112211222122211121112112111222212111121112122211212222221211111111111111111", "positions_angstrom": [[7.958, 3.794, 7.648], [6.304, 8.716, 10.02], [5.118, 6.359, 5.348], [9.864, 5.05, 6.098], [2.892, 9.726, 9.534], [0.708, 2.858, 9.698], [3.232, 4.824, 10.756], [5.683, 10.531, 11.799], [9.252, 0.925, 7.8], [0.346, 1.408, 5.667], [4.739, 2.37, 11.322], [6.62, 9.999, 7.662], [1.799, 3.466, 8.611], [5.679, 4.941, 7.437], [5.818, 0.955, 5.489], [-0.062, 8.969, 14.121], [1.825, 1.175, 6.344], [6.888, 9.933, 10.939], [1.164, 7.209, 6.555], [4.845, 2.131, 6.04], [5.746, 4.946, 5.804], [6.503, 3.589, 9.745], [5.296, 1.645, 13.837], [1.703, 10.051, 6.35], [0.893, 1.357, 10.335], [4.841, 4.966, 11.125], [8.424, 7.742, 12.197], [7.299, 7.0, 13.032], [5.318, 7.782, 7.678], [0.31, 5.913, 7.129], [3.46, 8.271, 6.003], [2.524, 4.361, 12.104], [8.858, 8.914, 8.829], [5.643, 9.071, 8.611], [2.865, 8.814, 10.853], [2.117, 8.838, 8.429], [7.311, 4.863, 5.34], [4.976, 3.59, 5.288], [1.847, 2.175, 7.632], [2.095, 8.552, 6.83], [9.617, 7.574, 9.456], [1.864, 7.116, 12.565], [7.632, 0.503, 9.959], [9.296, 1.217, 6.17], [9.829, 7.897, 13.02], [3.127, 3.842, 9.428], [4.357, 10.012, 8.929], [9.771, 6.56, 8.155], [8.69, 7.017, 10.704], [6.4, 3.652, 8.121], [5.002, 7.804, 6.078], [8.697, 2.614, 5.594], [0.534, 7.752, 10.21], [8.28, 0.032, 5.621], [10.211, 0.319, 10.028], [0.876, 1.547, 11.909], [2.7, 6.266, 10.213], [8.942, 0.026, 9.096], [4.709, 1.184, 12.422], [0.573, 8.12, 15.37], [6.719, 10.214, 6.025], [3.318, 1.574, 5.766], [5.481, 2.404, 7.55], [3.238, 0.584, 12.636], [1.716, 0.878, 13.125], [8.514, 4.124, 6.152], [2.258, 0.675, 9.809], [6.064, 8.851, 5.4], [5.765, 3.624, 11.235], [7.99, 9.296, 11.905], [1.253, 4.799, 7.862], [1.939, 7.473, 11.016], [6.117, 2.689, 21.639], [8.662, 9.45, 19.419], [7.582, 2.687, 23.032], [10.032, 7.945, 19.801], [9.842, 6.348, 17.64], [0.864, 6.19, 21.642], [0.864, 9.694, 21.639], [0.867, 2.692, 21.649], [8.84, 9.702, 21.441], [3.628, 7.943, 23.398], [7.138, 10.052, 18.3], [6.466, 3.896, 15.928], [1.755, 9.254, 18.384], [6.434, 4.435, 23.461], [3.591, 9.704, 21.443], [0.673, 0.63, 18.176], [0.948, 4.142, 15.909], [3.626, 4.441, 23.409], [5.004, 7.938, 21.932], [7.587, 6.186, 23.031], [6.804, 3.556, 12.478], [1.189, 7.942, 23.451], [8.842, 2.69, 21.45], [4.998, 0.94, 21.931], [5.949, 4.293, 17.91], [6.971, 8.33, 16.254], [4.829, 0.895, 19.719], [10.248, 0.942, 21.934], [7.086, 2.3, 18.522], [5.892, 8.044, 17.998], [3.503, 9.765, 19.31], [6.44, 7.937, 23.457], [0.697, 7.889, 17.311], [5.791, 0.985, 17.71], [7.587, 9.691, 23.028], [3.561, 2.734, 19.37], [9.672, 0.872, 19.732], [2.125, 3.828, 18.796], [2.336, 6.19, 23.028], [6.114, 9.689, 21.642], [2.335, 2.691, 23.036], [8.874, 4.441, 23.405], [1.921, 6.41, 17.489], [1.182, 0.939, 23.46], [10.077, 4.513, 19.746], [6.817, 0.993, 15.955], [4.602, 9.738, 17.586], [7.73, 4.667, 18.786], [8.874, 0.939, 23.406], [7.497, 7.706, 19.22], [4.967, 4.181, 19.728], [8.849, 6.212, 19.375], [6.431, 0.94, 23.457], [2.304, 1.062, 19.258], [3.624, 0.942, 23.405], [1.186, 4.443, 23.463], [10.252, 7.942, 21.929], [8.824, 2.85, 19.257], [6.954, 2.619, 14.549], [10.25, 4.439, 21.937], [5.542, 6.178, 17.536], [8.841, 6.192, 21.445], [8.878, 7.943, 23.398], [3.594, 6.187, 21.445], [2.335, 9.694, 23.026], [3.591, 2.694, 21.45], [4.999, 4.436, 21.936], [8.874, 2.545, 14.54], [6.115, 6.185, 21.646], [0.836, 4.774, 17.734], [10.091, 2.594, 17.752], [4.566, 2.632, 17.569], [9.693, 9.565, 17.671], [4.748, 8.206, 19.728], [1.06, 9.944, 13.479], [3.389, 3.45, 15.04], [0.101, 2.375, 15.506], [8.109, 9.927, 16.245], [8.102, 6.066, 15.198], [1.639, 2.03, 14.226], [5.702, 8.738, 14.081], [0.936, 0.77, 16.344], [0.521, 5.17, 13.211], [8.935, 4.051, 11.001], [9.183, 9.824, 14.66], [3.859, 6.225, 13.496]]}, "run_times": ["melt and quench of 2 cells with the learned potential PET-MAD, 64 runs (158 atoms): 2,250 to 5,019 s each on 4 vCPUs (AMD EPYC, Intel Xeon).", "r²SCAN relaxation, 125 runs (158 atoms): 89 to 966 s each on 16 vCPUs (AMD EPYC, Intel Xeon).", "HSE06 single point, 4 runs (158 atoms): 521 to 695 s each on 16 vCPUs (AMD EPYC, Intel Xeon)."]}